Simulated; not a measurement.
{"formula": "Cs3Pb2F7", "space_group": "I4/mmm", "property": "refractive index and optical absorption", "method": {"name": "r²SCAN with spin–orbit coupling, by independent particles, with the shift that would give HSE06's gap without the coupling, and without excitons, local fields or phonons", "program": "dft", "known_error": "In our tests it missed 15 measured gaps of compounds of Tl, Pb or Bi by 0.4 eV on average, mostly too low, and eight refractive indices were 4% too high."}, "notes": ["Each transition is smeared by 0.1 eV, which limits how well an onset is placed.", "In our tests on five halides of Tl or Pb, HSE06's gap with the coupling was 0.4 to 1.0 eV narrower than the measured one.", "The remaining notes are on the crystal's structure and ground state.", "Without spin–orbit coupling, the gap in r²SCAN of a halide of Tl or Pb is typically about 10% too narrow.", "With spin–orbit coupling a gap in r²SCAN is usually too narrow, so it needn't be nearer the real one than the gap without."], "values": {"refractive_index_at_long_wavelengths": 1.67, "electronic_permittivity": 2.8, "refractive_index_at_589_nm": 1.72, "refractive_index_at_589_nm_by_polarisation": {"across c": 1.72, "along c": 1.7}, "birefringence_at_long_wavelengths": 0.009, "birefringence_at_589_nm": 0.017, "abbe_number": 20, "onset_of_direct_absorption_at_1_per_μm_eV": 3.3, "onset_above_band_gap_eV": 0.0, "onset_of_direct_absorption_at_10_per_μm_eV": 4.65, "direct_absorption_at_589_nm_per_μm": 0, "efficiency_of_an_ideal_solar_cell_0.5_μm_thick_by_direct_absorption_percent": 2.2}, "structure": {"cell": {"a": 4.831, "c": 24.507}, "sites": [["Cs", "2a", 0, 0, 0], ["Cs", "4e", 0, 0, 0.186], ["Pb", "4e", 0, 0, 0.4004], ["F", "2b", 0, 0, 0.5], ["F", "4e", 0, 0, 0.3025], ["F", "8g", 0, 0.5, 0.0978]], "relaxed_in": "r²SCAN", "starting_structure": "a calculated one from the Alexandria database"}, "ground_state": {"method": "r²SCAN", "program": "dft", "energy_above_hull_meV_per_atom": 11, "magnetic_order": "none"}, "notes_on_the_results": {"notes": ["Every transition is moved up by 0.67 eV, which without the coupling would make the least direct gap 4.22 eV, as in HSE06. The coupling narrows r²SCAN's least direct gap by 0.92 eV, to 2.64 eV, which the shift makes 3.30 eV. It narrows r²SCAN's band gap by 0.92 eV, and the same change turns the 4.22 eV in HSE06 into 3.30 eV.", "The polarisations' onsets lie close together: their spread, from where one reaches 1 per μm to where all do, is 0.03 eV.", "Up to 10 eV, the mean ε₂, smoothed by 0.1 eV, has peaks of 1.6 at 5.2 eV, 1.9 at 5.9 eV, 1.6 at 7.7 eV and 1.5 at 8.9 eV.", "Without the coupling, by the same functional and shift, absorption would reach 1 per μm at 4.22 eV, which is at its band gap of 4.22 eV; the spread between polarisations would be 0.33 eV; the index at 589 nm would be 1.68; the Abbe number would be 28.7; a film's efficiency would be 0.0%."]}, "run_times": {"this_property": ["r²SCAN single point (12 atoms, 49 k-points): 7 s on 4 vCPUs (Intel Xeon).", "HSE06 single point with band energies (12 atoms, 25 k-points, bands at 4 k-points): 8 s on 16 vCPUs (AMD EPYC).", "r²SCAN+SOC single point with band energies (12 atoms, 49 k-points, with a search for the band edges over many further k-points): 14 s on 16 vCPUs (AMD EPYC).", "r²SCAN+SOC single point with independent-particle optics (12 atoms, 72 k-points, 4,608-point k-mesh for the optics, 210 bands): 4.6 min on 16 vCPUs (AMD EPYC).", "r²SCAN single point with independent-particle optics (12 atoms, 72 k-points, 4,608-point k-mesh for the optics, 105 bands): 31 s on 16 vCPUs (AMD EPYC).", "r²SCAN single point with independent-particle optics (12 atoms, 64 k-points, 105 bands, k·p interpolation between the k-points): 17 s on 4 vCPUs (AMD EPYC).", "Together these used 89 vCPU-minutes."]}}